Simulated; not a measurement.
{"formula": "GaPSe2S2", "space_group": "P1", "property": "second-order optical susceptibility", "method": {"name": "r²SCAN perturbation theory to third order, for the electrons at low frequency with the ions held, on the structure from r²SCAN+rVV10", "program": "The DFT code, with our own scripts for the figures over directions", "known_error": "In our tests on 17 crystals with gaps over 1.5 eV in r²SCAN, a main entry was typically 15% from the one measured with infrared light and at worst 3 times it, in NaNO₂, and small entries were far rougher."}, "notes": ["The response has local fields but no excitons, and keeps r²SCAN's own gap, which is about 2.1 eV on its k-mesh, though a mesh can miss the band edges.", "d is half of χ⁽²⁾, in Voigt's notation with x along a, y along b and z normal to both. Symmetry, and Kleinman's at low frequency, gives the entries that aren't listed, and all change sign in the inverted crystal.", "A powder's d is Kurtz and Perry's root mean square over orientations, which ignores phase matching. The largest d is a size, without its sign.", "The remaining notes are on the crystal's structure and ground state.", "The gap in r²SCAN+rVV10 is typically 20 to 30% too narrow, by our tests."], "structure": {"cell": {"a": 5.628, "b": 5.631, "c": 5.941, "alpha": 117, "beta": 117.19, "gamma": 90.33}, "sites": [["Ga", "1a", 0, 0, 0], ["P", "1a", 0.2349, 0.7563, 0.4998], ["Se", "1a", 0.3641, 0.4119, 0.2489], ["Se", "1a", 0.5903, 0.123, 0.7521], ["S", "1a", 0.1395, 0.6455, 0.7394], ["S", "1a", 0.897, 0.8554, 0.2585]], "relaxed_in": "r²SCAN+rVV10", "starting_structure": "a calculated one from the Open Quantum Materials Database"}, "values": {"powder_d_pm_per_V": 32.8, "largest_d_with_pump_and_harmonic_polarised_alike_pm_per_V": 64.1, "light_polarised_for_that_d": "at θ = 54° from z and φ = 152° from x", "d_pm_per_V": {"d14": 31.4, "d31": -19.9, "d11": 15.6, "d32": 14.4, "d13": 12.2, "d16": -5.65, "d23": -3.47, "d22": 2.82, "d33": -2.66, "d12": 0.36}, "refractive_indices_for_light_polarised": {"at θ = 65° from z and φ = −91° from x": 2.406, "at θ = 76° from z and φ = 6° from x": 2.435, "at θ = 29° from z and φ = 123° from x": 2.515}, "miller_ratio_pm_per_V": 0.26}, "ground_state": {"method": "r²SCAN+rVV10", "program": "dft", "energy_above_hull_meV_per_atom": 2, "magnetic_order": "none"}, "notes_on_the_results": {"notes": ["Miller's ratio is the powder's d over the cube of the mean linear susceptibility. The run bounds its own numerical error at 0.03 pm/V in an entry of d."]}, "run_times": {"this_property": ["r²SCAN DFPT Raman tensors and χ⁽²⁾ with their ground state (6 atoms, 4×4×4 k-mesh, further k-points of its own for the field's response): 2.4 min on 16 vCPUs (Intel Xeon)."]}}